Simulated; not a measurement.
{"formula": "BaIrIn2", "space_group": "Cmcm", "property": "Raman spectrum", "method": {"name": "harmonic modes at Γ, from force constants by perturbation theory in r²SCAN", "program": "The DFT code, with our own scripts for the modes and their symmetries", "known_error": "In our tests on 8 metals, half of 23 measured Raman lines were met within 2.1%, but three were 13 to 15% off."}, "notes": ["The lines' areas aren't calculated.", "The k-points can move a metal's low modes far: in our tests a denser mesh raised one by half in one metal, and made a large imaginary one real in another.", "The values leave out spin–orbit coupling."], "caution": "Some of these results are doubtful; see the notes after them.", "structure": {"cell": {"a": 4.476, "b": 11.678, "c": 8.054}, "sites": [["Ba", "4c", 0, 0.0513, 0.25], ["Ir", "4c", 0, 0.7816, 0.25], ["In", "8f", 0, 0.3327, 0.0559]], "relaxed_in": "r²SCAN", "starting_structure": "a measured one from the Crystallography Open Database"}, "values": {"lines_allowed_by_symmetry": 12, "strongest_line_cm-1": null, "strongest_line_percent_of_area": null, "strongest_line_efficiency_1e-9_per_cm_per_sr": null, "total_efficiency_1e-9_per_cm_per_sr": null, "lines": [{"frequency_cm-1": 60, "symmetry": "B1g", "kinetic_energy_and_motion": "Ba 71%, Ir 20%"}, {"frequency_cm-1": 67, "symmetry": "Ag", "kinetic_energy_and_motion": "Ir 68%, Ba 23%"}, {"frequency_cm-1": 76, "symmetry": "B1g", "kinetic_energy_and_motion": "Ir 59%, Ba 28%"}, {"frequency_cm-1": 82, "symmetry": "B3g", "kinetic_energy_and_motion": "In 49%, Ba 48%"}, {"frequency_cm-1": 83, "symmetry": "Ag", "kinetic_energy_and_motion": "Ba 47%, Ir 27%, In 26%"}, {"frequency_cm-1": 90, "symmetry": "B3g", "kinetic_energy_and_motion": "Ir 41%, In 31%, Ba 28%"}, {"frequency_cm-1": 111, "symmetry": "B3g", "kinetic_energy_and_motion": "In 55%, Ba 24%, Ir 21%"}, {"frequency_cm-1": 118, "symmetry": "Ag", "kinetic_energy_and_motion": "In 77%, Ba 23%"}, {"frequency_cm-1": 132, "symmetry": "B3g", "kinetic_energy_and_motion": "In 65%, Ir 35%"}, {"frequency_cm-1": 140, "symmetry": "B2g", "kinetic_energy_and_motion": "In 100%"}, {"frequency_cm-1": 148, "symmetry": "Ag", "kinetic_energy_and_motion": "In 89%"}, {"frequency_cm-1": 152, "symmetry": "B1g", "kinetic_energy_and_motion": "In 79%, Ir 20%"}], "optical_modes_by_where_symmetry_allows_them": {"Raman": "4Ag + 3B1g + B2g + 4B3g", "infrared": "3B1u + 3B2u + 2B3u", "neither Raman nor infrared": "Au"}}, "ground_state": {"method": "r²SCAN", "program": "dft", "energy_above_hull_meV_per_atom": 0, "magnetic_order": "none"}, "notes_on_the_results": {"notes": ["In r²SCAN the crystal has no gap, so any laser would be in resonance.", "A separate calculation of its harmonic spectrum, by frozen waves, found no imaginary mode at its own wavevectors."]}, "run_times": {"this_property": ["r²SCAN DFPT Γ-point phonons with their ground state (8 atoms, 480 k-points): 9.7 min on 16 vCPUs (AMD EPYC)."]}}